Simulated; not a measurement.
{"formula": "TlTaS3", "space_group": "Pnma", "property": "relaxed structure and ground state", "method": {"name": "SCAN", "program": "VASP 6.6.1", "in_general": "The crystal is relaxed with density functional theory in VASP, a plane-wave PAW code, using SCAN, a meta-GGA functional, with spin. DFT starts from a learned potential's guess (PET-MAD or PET-OMat) where that lies near the starting structure, and from the starting structure too where the guess goes far. A few collinear magnetic orders are tried wherever a moment survives, and the relaxation keeps the starting symmetry unless such an order lowers it. All this is at 0 K, for perfectly ordered crystals, without zero-point energy, spin–orbit coupling, a Hubbard U or long-range dispersion forces. VASP gives the energies, forces and stresses, and our own optimiser moves the atoms and the cell, with the stress corrected for the finite cutoff.", "caveats": ["Spin–orbit coupling, which is left out, may narrow or close this gap. In our tests on 202 insulators with thallium, pooled over methods from PBE and r²SCAN to hybrids and G₀W₀, it took 0.15 eV off the gap in the median, and up to 1.0."]}, "structure": {"cell": {"a": 9.323, "b": 3.504, "c": 14.438}, "sites": [["Tl", "4c", 0.0239, 0.25, 0.1718], ["Ta", "4c", 0.3385, 0.25, 0.9296], ["S", "4c", 0.2459, 0.25, 0.7871], ["S", "4c", 0.3081, 0.25, 0.4998], ["S", "4c", 0.48, 0.25, 0.098]], "relaxed_in": "SCAN", "starting_structure": "a measured one from the Crystallography Open Database", "before_relaxation": {"space_group": "Pnma", "cell": {"a": 9.228, "b": 3.503, "c": 14.209}, "sites": [["Tl", "4c", 0.0272, 0.25, 0.1708], ["Ta", "4c", 0.3393, 0.25, 0.9306], ["S", "4c", 0.2454, 0.25, 0.7854], ["S", "4c", 0.3105, 0.25, 0.5015], ["S", "4c", 0.4758, 0.25, 0.1]]}}, "values": {"volume_Å3_per_atom": 23.59, "density_g_per_cm3": 6.78, "formation_energy_eV_per_atom": -0.904, "band_gap_eV": 0.78, "least_direct_gap_eV": 0.79, "magnetic_order": "none"}, "measured": ["Measured at an unlisted temperature: a = 9.228 Å, b = 3.503 Å and c = 14.209 Å (Teske et al., Zeitschrift für anorganische und allgemeine Chemie 628, 1511, 2002; COD 1535386). The relaxed volume is 2.7% larger. In the measured cell, the relaxed fractional coordinates put every atom within 0.05 Å of its measured place."], "notes_on_the_results": {"notes": ["Relaxed TlTaS₃: space group Pnma, 20 atoms in the primitive cell, 23.59 Å³ per atom, 6.78 g/cm³", "Neighbours: Tl has 8 S at 3.12 to 3.42 Å and 2 Tl at 3.50 Å. Ta has 6 S (5 at 2.23 to 2.47 and 1 at 2.77 Å) [TaS₆ octahedron, uneven bonds, angles 79 to 100°]. S1 has 1 Ta at 2.23 Å and 4 Tl (2 at 3.12 and 2 at 3.23 Å). S2 has 2 Ta at 2.44 Å (92° apart) and 3 Tl (1 at 3.19 and 2 at 3.42 Å). S3 has 3 Ta (2 at 2.47 and 1 at 2.77 Å, the nearest two 90° apart) and 1 Tl at 3.35 Å. The shortest Ta–Ta distance is 3.50 Å.", "Formation energy: −0.904 eV per atom, from hcp Tl (space group P6_3/mmc), bcc Ta (space group Im-3m) and orthorhombic S₈ (space group Fddd).", "Magnetism: no moments survive from a start with parallel spins.", "Band gap (SCAN): 0.78 eV, indirect, from a point near k = (0.08, 0, 0) to a point near k = (0.25, 0, 0). At their nearest, the two edges' k-points lie 0.11 Å⁻¹ apart. The least direct gap is 0.79 eV, at a point near k = (0.17, 0, 0). Spin–orbit coupling, which is left out, may narrow or close this gap. In our tests on 202 insulators with thallium, pooled over methods from PBE and r²SCAN to hybrids and G₀W₀, it took 0.15 eV off the gap in the median, and up to 1.0. Here k is in the reciprocal axes of the conventional cell."]}, "run_times": {"this_calculation": ["VASP, SCAN single point (20 atoms, 12 k-points, spin-polarised, light settings): 10 min on 4 vCPUs (AMD EPYC).", "VASP, SCAN single point (20 atoms, 64 k-points): 7.0 min on 16 vCPUs (AMD EPYC).", "The learned potential PET-OMat, finite-difference Hessian to precondition DFT's relaxation, 2 runs (20 atoms): 8 to 9 s each on 4 vCPUs (Intel Xeon).", "VASP, SCAN relaxation, 2 runs (20 atoms): 19 min (20 k-points, 10 steps) and 26 min (40 k-points, 3 steps) on 16 vCPUs.", "VASP, SCAN single point with band energies (20 atoms, 40 k-points, bands at 112 k-points): 46 min on 16 vCPUs (AMD EPYC).", "Together these used 27 vCPU-hours."]}}